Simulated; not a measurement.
{"formula": "TaPd2Cu", "space_group": "Pmmn", "property": "plasma frequency and Fermi velocity", "method": {"name": "r²SCAN", "program": "The DFT code and BoltzTraP2 26.3.1", "known_error": "In our tests on 28 metals, its plasma frequencies missed the measured ones by 13% in the median and were mostly too high, most of all in the magnets Fe and FeSn, at 1.7 and 2.6 times the measured."}, "notes": ["BoltzTraP2 interpolated the bands from 742 irreducible k-points. The sums over the Fermi surface are at 300 K, without spin–orbit coupling. The plasma frequency is Drude's, unscreened. All electrons are taken to have one mean free path λ, which isn't calculated. Correlations that make electrons heavier are left out."], "structure": {"origin_choice": 2, "cell": {"a": 4.542, "b": 5.441, "c": 4.709}, "sites": [["Ta", "2a", 0.25, 0.25, 0.1565], ["Pd", "4e", 0.25, 0.5017, 0.6739], ["Cu", "2b", 0.25, 0.75, 0.1716]], "relaxed_in": "r²SCAN", "starting_structure": "a calculated one, made by putting other elements into a structure from the Materials Project or the Crystallography Open Database and relaxing it with the learned potential PET-OMat"}, "values": {"plasma_frequency_eV": 3.96, "rms_fermi_velocity_1e5_m_per_s": 4.26, "resistivity_times_mean_free_path_1e-16_ohm_m2": 14.5, "lowest_plasma_frequency_eV": 3.28, "highest_plasma_frequency_eV": 4.77, "resistivity_times_mean_free_path_along_best_axis_1e-16_ohm_m2": 10.5, "resistivity_times_mean_free_path_along_worst_axis_1e-16_ohm_m2": 20.5}, "ground_state": {"method": "r²SCAN", "program": "dft", "energy_above_hull_meV_per_atom": 22, "magnetic_order": "none"}, "notes_on_the_results": {"notes": ["The plasma frequency is 4.77 eV along b, 3.69 along c and 3.28 along a, with a root mean square of 3.96. On their own k-mesh, these sums have 0.48 states per eV and atom at the Fermi level.", "The resistivity times λ is 10.5 × 10⁻¹⁶ Ω m² along b, 15.7 along c and 20.5 along a, with a harmonic mean of 14.5."]}, "run_times": {"this_property": ["r²SCAN single point with band energies (8 atoms, 360 k-points, bands at 112 k-points): 21 s on 4 vCPUs (AMD EPYC).", "r²SCAN single point with band energies, 4 runs (8 atoms, 360 k-points): from 9 s (bands at 300 k-points) to 14 s (bands at 742 k-points) on 16 vCPUs (AMD EPYC), summing to 47 s.", "BoltzTraP2, band interpolation and Boltzmann transport, 3 runs (8 atoms, 5 bands): from 4 s (112 irreducible k-points) to 7 s (742 irreducible k-points) on 4 vCPUs (AMD EPYC), summing to 15 s.", "Together these used 15 vCPU-minutes."]}}